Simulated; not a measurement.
{"formula": "Na3USn2Se6", "space_group": "C2/m", "property": "Mössbauer parameters", "of": {"nucleus": "119Sn"}, "method": {"name": "r²SCAN+rVV10", "program": "dft", "known_error": "In our tests its isomer shifts missed 27 measured ones by 0.12 mm/s on average, and its splittings were typically a quarter off, and too large for tin(II)."}, "notes": ["The parameters are for atoms at rest. Velocities are for the γ ray of 23.87 keV. The splitting has the sign of eQVzz, for the excited level's tabulated quadrupole moment Q of −132 mb (Stone, IAEA, INDC(NDS)-0833, 2021).", "The hyperfine field rests on the calculated magnetic order, leaves out its orbital and dipolar parts, and isn't given as a value. At Sb in Pd₂MnSb it was 15% too large (Phys. Rev. C 13, OSTI 7362589).", "The isomer shift is against CaSnO₃ or SnO₂, from the density at the nucleus by a straight line that is fitted to the measured shifts of 27 sites. How well it ranks similar crystals hasn't been tested.", "Spin–orbit coupling is left out, which can move the gradients at and beside U and Sn. In our tests it moved some heavy elements' by next to nothing, and Bi's in Bi₂Se₃ by over half.", "The gradients are those of the magnetic state, whose order, uneven filling of the orbitals or slight distortion can give a site a gradient or an asymmetry that the structure's symmetry forbids.", "The remaining notes are on the crystal's structure and ground state.", "A partly filled 5f shell has several states in r²SCAN, and a calculation can end in one that is up to 0.1 eV per atom above the lowest, with another gap and another ranking of the magnetic orders.", "The ground state's moments on uranium are the spins alone, without the orbital moments that spin–orbit coupling brings. The real moments on uranium, and their order, may be quite different, or they may vanish.", "r²SCAN puts the filled 5f levels of uranium too high and the empty ones too low, so the real gap may be much wider than r²SCAN's.", "r²SCAN+rVV10 can choose the wrong magnetic order, or give one to a crystal that really has none."], "caution": "The crystal's structure or ground state is in some doubt; see the notes after the results.", "values": {"sites": {"Sn": {"isomer_shift_mm_per_s": 3.81, "quadrupole_splitting_mm_per_s": 0.05, "Vzz_1e21_V_per_m2": -0.56, "asymmetry": 0.52, "Vzz_axis": "at 54° to its shortest bond (to Se)", "contact_hyperfine_field_T": null}}}, "structure": {"cell": {"a": 7.346, "b": 12.732, "c": 7.123, "beta": 110.23}, "sites": [["Na", "2a", 0, 0, 0], ["Na", "4g", 0, 0.3261, 0], ["U", "2d", 0, 0.5, 0.5], ["Sn", "4h", 0, 0.1652, 0.5], ["Se", "4i", 0.2655, 0, 0.7317], ["Se", "8j", 0.2343, 0.3436, 0.7337]], "relaxed_in": "r²SCAN+rVV10", "starting_structure": "a calculated one from the Alexandria database"}, "ground_state": {"method": "r²SCAN+rVV10", "program": "dft", "energy_above_hull_meV_per_atom": 10, "magnetic_order": "antiferromagnetic"}, "notes_on_the_results": {"notes": ["At Sn the calculation gives a contact hyperfine field of size 9.9 T.", "By Löwdin's projections, Sn's valence shell holds 1.89 s and 1.68 p electrons, of which the p orbital along the axis of Vzz holds 0.58 electrons, and the two across it 0.55 each on average. These counts move charge from anions to cations, so they compare only between sites with like neighbours, and to about 0.03 electron. In our tests an imbalance of under 0.2 electron followed the gradient poorly. In a few test crystals an s electron was worth about +3.6 mm/s of shift, and a p electron −0.4.", "The remaining notes are on the crystal's structure and ground state.", "The ground state's band edges weren't searched for again with spin–orbit coupling, so its gap with that may be too wide."]}, "run_times": {"this_property": ["r²SCAN+rVV10 single point with electric field gradients (24 atoms, 80 k-points, spin-polarised): 3.0 min on 16 vCPUs (Intel Xeon).", "r²SCAN+rVV10 single point (24 atoms, 80 k-points, spin-polarised): 1.8 min on 16 vCPUs (Intel Xeon).", "Together these used 77 vCPU-minutes."]}}